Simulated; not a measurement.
{"formula": "BiB3O6", "space_group": "C2", "property": "the electronic and static permittivities, Born charges and optical vibrations at Γ", "method": {"name": "the dielectric response, starting from the crystal as relaxed in revPBE", "program": "our DFT code", "run_in": "revPBE", "as_run": ["Our DFT code calculated the response to a field and the vibrations at Γ by perturbation theory in revPBE, for the relaxed crystal."], "by_quantity": ["birefringence: revPBE, of the electrons alone, at long wavelengths; in size", "refractive index: revPBE, of the electrons alone, at long wavelengths"], "in_general": "Perturbation theory gives the electronic permittivity and, except in most magnets, the Born charges. Where it can't take the ground state's functional, another stands in. Harmonic vibrations give the ions' part. Against measurements, r²SCAN's electronic permittivity was typically 5% off (HSE06's 2%), at worst 31% high or 66% low, and the top frequency 3%. Across 120 crystals, r²SCAN's static permittivity was typically 4% off below 20, and 21% above. Our DFT code gives the electrons' response and force constants. A repeat uses VASP. Our own scripts take slopes where runs give only forces or Berry phases, impose symmetry and sum rules, find the modes, and apply Gonze and Lee's formulas."}, "notes": ["Our DFT code calculated the response to a field and the vibrations at Γ by perturbation theory in revPBE, for the relaxed crystal."], "values": {"electronic_permittivity": 3.25, "static_permittivity": 8.2, "refractive_index": 1.803, "birefringence": 0.184, "lowest_optical_vibration_at_Γ_in_cm⁻¹": 106, "highest_vibration_at_Γ_without_the_longitudinal_shift_in_cm⁻¹": 1425, "highest_vibration_at_Γ_with_the_longitudinal_shift_in_cm⁻¹": 1468}, "structure": {"cell": {"a": 6.851, "b": 5.765, "c": 6.8, "beta": 103.99}, "sites": [["Bi", "2a", 0, 0, 0], ["B", "2b", 0, 0.7951, 0.5], ["B", "4c", 0.2526, 0.618, 0.3065], ["O", "4c", 0.0938, 0.949, 0.6786], ["O", "4c", 0.1571, 0.6469, 0.4564], ["O", "4c", 0.2183, 0.7335, 0.1221]], "relaxed_in": "revPBE", "starting_structure": "a measured one from the Crystallography Open Database"}, "notes_on_the_results": {"notes": ["Electronic permittivity ε∞, with the ions held: 3.02 along b, and from 3.04 to 3.69 in the plane of a and c, with a mean of 3.25. Well below the gap and above the vibrations, the mean gives a refractive index of 1.803, and the birefringence is 0.184.", "Born charges in e, as means over directions: Bi +4.03 (principal values +3.46, +3.59 and +5.02), B1 +2.90 (principal values +2.66, +2.74 and +3.31), B2 +2.15 (principal values +0.64, +2.73 and +3.07), O1 −2.01 (principal values −2.97, −2.37 and −0.70), O2 −1.73 (principal values −3.20, −1.23 and −0.76), O3 −1.87 (principal values −3.26, −1.78 and −0.56).", "Static permittivity, with the ions free and the cell held: 5.75 along b, and from 6.75 to 12.2 in the plane of a and c, with a mean of 8.22. Of the 4.97 that the ions add to the mean, 1.40 comes from the vibration at 165 cm⁻¹ (kinetic energy 55% O, 34% Bi and 11% B) and 0.95 from that at 126 cm⁻¹ (50% O, 34% Bi and 16% B). The lowest vibration that adds 0.1 or more is at 106 cm⁻¹ (90% O), and adds 0.39. The polar vibrations' mean frequency, weighted by what each adds and taken over inverse squares, is 173 cm⁻¹.", "Optical vibrations at Γ, without the longitudinal shift, run from 106 to 1425 cm⁻¹, and number 27. The lowest one's kinetic energy is 90% O, and the highest one's 67% B and 33% O. With the field that a long polar wave brings, the highest frequency in any direction is 1468 cm⁻¹."]}, "run_times": {"this_calculation": ["Our DFT code, revPBE DFPT Γ-point phonons, permittivity and Born charges with their ground state (10 atoms, 75 k-points, 144-point k-mesh for the field's response in a reduced basis): 99 s on 16 vCPUs (Intel Xeon)."]}}